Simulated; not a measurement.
{"formula": "GaAlN2", "space_group": "I-42d", "property": "surface energy and band edges", "of": {"face": "(1 0 2)", "termination": "GaAlN2, with GaAlN2 at 1.57 Å beneath it as cut"}, "method": {"name": "r²SCAN on a slab, with HSE06 for the band edges that are marked so", "program": "dft", "known_error": "In our tests on ten faces, ionisation energies were on average 0.4 eV off in HSE06 and 0.8 in r²SCAN, and up to 1.1 and 1.7 too low (MgO), and seven faces' affinities 0.3 and 0.4 eV off on average, and up to 0.9 and 1.2; the surface energy is untested."}, "notes": ["The band edges are the crystal's own, and leave out the face's states in the gap.", "The cut breaks 7.2 Al–N (1.89 Å) and 7.2 Ga–N (1.95 Å) bonds per nm², for the two new faces together.", "The slab is bare and stoichiometric. A learned potential (PET-OMat) chose its cut and starting positions, from which r²SCAN relaxed it, with its middle held. A reconstruction may have been missed.", "The remaining notes are on the crystal's structure and ground state.", "The gap in r²SCAN is typically 20 to 30% too narrow, by our tests."], "caution": "The crystal's structure or ground state is in some doubt; see the notes after the results.", "structure": {"cell": {"a": 4.432, "c": 8.871}, "sites": [["Ga", "4a", 0, 0, 0], ["Al", "4b", 0, 0, 0.5], ["N", "8d", 0.2626, 0.25, 0.125]], "relaxed_in": "r²SCAN", "starting_structure": "a calculated one from the Alexandria database", "slab": {"atoms": 88, "thickness_A": 17.2, "surface_cell": {"a": 4.43, "b": 12.54, "gamma": 90.0}}}, "values": {"surface_energy_J_per_m2": 2.28, "ionisation_energy_eV": 6.25, "electron_affinity_eV": 2.82, "ionisation_energy_hse06_eV": 6.73, "electron_affinity_hse06_eV": 2.5, "gap_at_face_eV": 2.71, "filled_surface_states_above_valence_top_eV": 0.36, "empty_surface_states_below_conduction_bottom_eV": 0.36, "tensile_surface_stress_averaged_over_directions_N_per_m": -0.8, "outer_atoms_move_out_from_slab_middle_A": {"N": 0.0, "Al": -0.2, "Ga": -0.19}}, "ground_state": {"method": "r²SCAN", "program": "dft", "energy_above_hull_meV_per_atom": 14, "magnetic_order": "none"}, "notes_on_the_results": {"notes": ["The remaining notes are on the crystal's structure and ground state.", "Another structure of this formula, one from the Materials Project in space group P3m1, lies 6 meV per atom below the crystal."]}, "run_times": {"this_property": ["The learned potential PET-OMat, first guess at the structure, which DFT may not use (8 atoms): 10 s on 4 vCPUs (AMD EPYC).", "The learned potential PET-OMat, screening and relaxations of candidate slabs, 3 runs (at most 128 atoms): from 53 s (1 face) to 6.2 min (13 faces) on 16 vCPUs (AMD EPYC), summing to 8.6 min.", "r²SCAN relaxation in a fixed cell, 7 runs (cell with vacuum): from 13 s (32 atoms, 9 k-points, 5 steps) to 2.2 min (80 atoms, 36 k-points, 5 steps) on 16 vCPUs (AMD EPYC), summing to 5.7 min.", "r²SCAN single point, 7 runs: from 7 s (8 atoms, 128 k-points) to 87 s (8 atoms, 2,210 k-points) on 4 vCPUs (AMD EPYC), summing to 3.0 min.", "r²SCAN single point, 9 runs: from 14 s (48 atoms, 16 k-points, cell with vacuum) to 3.0 min (80 atoms, 78 k-points, cell with vacuum) on 16 vCPUs (AMD EPYC), summing to 9.0 min.", "r²SCAN single point with band energies, 2 runs (cell with vacuum): 51 s (48 atoms, 16 k-points, bands at 38 k-points) and 76 s (88 atoms, 10 k-points, bands at 21 k-points) on 16 vCPUs (AMD EPYC).", "r²SCAN single point with band energies (8 atoms, 75 k-points, bands at 1 k-point): 4 s on 4 vCPUs (AMD EPYC).", "HSE06 single point with band energies (8 atoms, 75 k-points, bands at 1 k-point): 11 s on 16 vCPUs (AMD EPYC).", "HSE06 single point, 3 runs (cell with vacuum): from 2.7 min (32 atoms, 9 k-points) to 30 min (48 atoms, 15 k-points) on 16 vCPUs (AMD EPYC), summing to 37 min.", "Together these used 17 vCPU-hours.", "These runs were for 4 cuts of its faces together."]}}